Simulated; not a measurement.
{"formula": "CsK2UF6", "space_group": "R3", "property": "electric field gradients and quadrupole couplings", "method": {"name": "r²SCAN+U (U = 1 eV on uranium)", "program": "dft", "known_error": "In our tests on 74 crystals, none a known magnet or with a U, 83 quadrupole couplings lay typically 10% from the measured ones, but small ones can be far off, and in four salts with nearly degenerate d orbitals Fe's Mössbauer splittings were mostly 1.6 to 3 times too large."}, "notes": ["The gradients are for atoms at rest. Vzz is the tensor's principal value of largest size. A coupling is the size of eQVzz/h, for the isotope's tabulated quadrupole moment Q (Stone, IAEA, INDC(NDS)-0833, 2021). A site's number counts its element's sites in the structure's order.", "Spin–orbit coupling is left out, which can move the gradients at and beside U. In our tests it moved some heavy elements' by next to nothing, and Bi's in Bi₂Se₃ by over half.", "The gradients are those of the magnetic state, whose order, uneven filling of the orbitals or slight distortion can give a site a gradient or an asymmetry that the structure's symmetry forbids. Where it makes a site's atoms differ, the largest is given. An NQR line leaves out the hyperfine field of that order, which would split it.", "The remaining notes are on the crystal's structure and ground state.", "The ground state's moments on uranium are the spins alone, without the orbital moments that spin–orbit coupling brings. The real moments on uranium, and their order, may be quite different, or they may vanish.", "In our tests on UO₂, CeO₂ and CeF₃, the gap in r²SCAN+U was about 1 to 3 eV too narrow (against the measured gaps in Chen and Kaltsoyannis, J. Phys. Chem. C 126, 11426, 2022; Lukens et al., Chemical Science, 2023; and Itoh et al., Journal of Luminescence, 2009).", "With spin–orbit coupling a gap in r²SCAN+U is usually too narrow, so it needn't be nearer the real one than the gap without.", "r²SCAN+U can choose the wrong magnetic order, or give one to a crystal that really has none."], "caution": "Some of these results are doubtful; see the notes after them.", "values": {"sites": {"Cs": {"Vzz_1e21_V_per_m2": 5.82, "asymmetry": 0.0, "isotope": "133Cs", "quadrupole_coupling_size_MHz": 0.483, "highest_NQR_line_MHz": 0.104}, "K1": {"Vzz_1e21_V_per_m2": 1.87, "asymmetry": 0.0, "Vzz_axis": "along c", "isotope": "39K", "quadrupole_coupling_size_MHz": 2.73, "highest_NQR_line_MHz": 1.36}, "K2": {"Vzz_1e21_V_per_m2": 0.024, "asymmetry": 0.0, "Vzz_axis": "along c", "isotope": "39K", "quadrupole_coupling_size_MHz": 0.034, "highest_NQR_line_MHz": 0.017}, "U": {"Vzz_1e21_V_per_m2": null}, "F1": {"Vzz_1e21_V_per_m2": 1.07, "asymmetry": 0.87}, "F2": {"Vzz_1e21_V_per_m2": 1.66, "asymmetry": 0.37}}}, "structure": {"cell": {"a": 6.714, "c": 17.222}, "sites": [["Cs", "3a", 0, 0, 0], ["K", "3a", 0, 0, 0.2204], ["K", "3a", 0, 0, 0.7332], ["U", "3a", 0, 0, 0.5189], ["F", "9b", 0.0332, 0.3397, 0.1275], ["F", "9b", 0.1056, 0.7119, 0.2777]], "relaxed_in": "r²SCAN+U (U = 1 eV on uranium)", "starting_structure": "a calculated one from the Alexandria database"}, "ground_state": {"method": "r²SCAN+U", "program": "dft", "energy_above_hull_meV_per_atom": 54, "magnetic_order": "ferromagnetic", "kind_of_order_is_decided_in_this_method": false}, "notes_on_the_results": {"notes": ["In 10²¹ V/m², Vzz comes out as +7.15 (asymmetry 0.00) at U. That isn't given as a value, since the f shell may be partly filled, and this calculation can't be relied on for which of its orbitals are filled.", "Where the asymmetry is near 1, Vzz's sign and axis say little.", "The remaining notes are on the crystal's structure and ground state.", "The magnetic order is undecided, since the lowest states are too close to rank with confidence.", "The electrons with a U may settle in several states, and this is the lowest that a search found in this cell."]}, "run_times": {"this_property": ["r²SCAN+U single point with electric field gradients (10 atoms, 6×6×6 k-mesh, spin-polarised): 34 s on 16 vCPUs (Intel Xeon)."]}}